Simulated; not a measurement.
{"formula": "BaSb(PO4)2", "space_group": "P-3", "property": "a calculation that gave no result", "of": {"calculation": "magnetocrystalline anisotropy", "settings": {"functional": "r2SCAN", "self-consistent": false}}, "method": {"name": "magnetocrystalline anisotropy, for the crystal as relaxed in r²SCAN", "program": "dft"}, "notes": ["The remaining notes are on the crystal's structure and ground state.", "r²SCAN can choose the wrong magnetic order, or give one to a crystal that really has none."], "caution": "The crystal's structure or ground state is in some doubt; see the notes after the results.", "structure": {"cell": {"a": 4.948, "c": 7.962}, "sites": [["Ba", "1a", 0, 0, 0], ["Sb", "1b", 0, 0, 0.5], ["P", "2d", "1/3", "2/3", 0.2667], ["O", "2d", "1/3", "2/3", 0.0766], ["O", "6g", 0.0561, 0.3541, 0.3301]], "relaxed_in": "r²SCAN", "starting_structure": "a calculated one from the Alexandria database"}, "ground_state": {"method": "r²SCAN", "program": "dft", "energy_above_hull_meV_per_atom": 82, "magnetic_order": "antiferromagnetic", "kind_of_order_is_decided_in_this_method": false}, "notes_on_the_results": {"notes": ["The anisotropy is not settled, since the spins' response to spin–orbit coupling could not be solved in second variation. Self-consistent runs, which don't need that response, weren't made.", "The remaining notes are on the crystal's structure and ground state.", "The magnetic order is undecided, since the lowest states are too close to rank with confidence.", "The gap depends on the order: in r²SCAN and on the same k-points, another state, with a net moment of 1.0 μB per formula unit, has a gap that is 0.17 eV narrower.", "In r²SCAN, a gap as narrow as this crystal's is often half the real one, or less.", "By the formula's charges, its Sb has a partly filled s shell, so in the real crystal those ions may split into two valences, and have no moments. In our tests the lowest forms of BaBiO₃, SrBiO₃ and BiO₂ had two Bi sites and no moments."]}, "run_times": {"this_calculation": ["r²SCAN single point with force-theorem magnetic anisotropy, stopped by an error (24 atoms, 75 k-points, spin-polarised): 33 s on 16 vCPUs (AMD EPYC).", "r²SCAN single point (24 atoms, 75 k-points, spin-polarised): 11 s on 16 vCPUs (Intel Xeon).", "pymatgen, Ewald sums of magnetic dipoles: 1 s on 4 vCPUs (AMD EPYC).", "Together these used 12 vCPU-minutes."]}}